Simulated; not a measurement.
{"formula": "Sb2Te3", "space_group": "R-3m", "property": "a dopant's or impurity's charge states, levels and formation energy", "of": {"defect": "interstitial Cr"}, "series": ["Guests between the atoms in Sb2Te3 (R-3m)", "Cr between the atoms in different crystals"], "results": {"r²SCAN+rVV10": {"method": {"name": "r²SCAN+rVV10 supercell at one k-point, searched from several starting structures in PBEsol, corrected for its size, and set against HSE06's band edges, with the energies of the states that are stable or nearly so from a larger supercell of 95 atoms at four k-points", "program": "VASP 6.6.1 for the supercells and the alignment of the band edges, and our DFT code for the host's permittivities, gap in HSE06 and competing phases, with our own scripts for the search, the relaxations and the size correction", "known_error": "As it's run here, against 10 measured levels of interstitials (all in Si or Ge), this method was 0.08 eV off on average, or 7% of the gap (18% at worst), where guessing mid-gap is 27% off. Any that it didn't find in the gap (2) count as at its edge. That passed our mark. For impurities of all sorts it missed our pass mark in Ge, since it lacked over a fifth of the levels and it often mistook the change from one guest to another: 29 levels were 24% of the gap off on average, and mostly too high. The tests of the method as it's run here weren't blind: the calculation, and our rules for which values count, were refined after results on those cases had been seen, though nothing was fitted to them. Formation energies were checked only for 8 interstitial 3d metals in Si, and were 0.43 eV (16%) from measured ones on average, and mostly too low.", "formation_energies": "They are VASP's, all raised by 0.02 eV, which is our DFT code's difference from it on single points at a charge of +1, each with its own elements. That is because VASP's PAW files here are lighter."}, "values": {"host_band_gap_in_HSE06_eV": 0.43, "stable_charges": [1, 0], "further_charges_may_be_stable": true, "transition_levels": [{"charges": "+1/0", "above_valence_band_eV": null, "below_conduction_band_eV": null}], "formation_energy_with_fermi_level_at_valence_band_top_eV": {"+3": 1.42, "+2": 1.21, "+1": 1.19, "0": null}, "formation_energy_with_fermi_level_in_mid_gap_eV": 1.41, "growth_for_these_energies": {"favours_the_defect": "most", "chemical_potentials_from_elements_at_0_K_eV": {"Cr": -0.82}, "in_equilibrium_with": ["elemental Sb", "solid Cr₂Te₃ from the Materials Project"]}, "unpaired_electrons": {"+1": 5}}, "bader_charges": {"method": "Bader's partition of r²SCAN+rVV10's density in our DFT code, on VASP's structures and spins, in units of e. They are usually much smaller than formal charges.", "by_the_cell's_charge": {"+1": {"guest": 0.86, "nearest_neighbours": [{"element": "Sb", "count": 2, "mean_charge": 0.58, "in_the_perfect_crystal": 0.59}, {"element": "Te", "count": 6, "mean_charge": -0.43, "in_the_perfect_crystal": -0.35}]}}}, "second_code": {"method": "Our DFT code repeated the stable states in r²SCAN+rVV10 as single points on VASP's structures and spins, with its own PAW files and its own energies of the elements. It then searched each for a lower electronic state, with the spin free and the atoms held. The structures, the band edges, any change in a larger supercell and any hydrogen-like estimate are taken from the first calculation, so those aren't checked.", "formation_energy_from_the_elements_in_mid_gap": {"VASP_eV": 0.57, "dft_eV": 0.59, "difference_as_percent": 3.2}, "search_by_charge": {"+1": "It found no state more than 0.05 eV lower."}}}, "HSE06": {"method": {"name": "HSE06 supercell at one k-point, with the atoms relaxed from where r²SCAN+rVV10 left them after a search in PBEsol, and corrected for its size, with r²SCAN+rVV10's changes of energy in a larger supercell of 95 atoms at four k-points", "program": "Our DFT code, after the semilocal runs in VASP 6.6.1, with our own scripts for the search, the relaxations and the size correction", "known_error": "As it's run here, against 9 measured levels of interstitials (all in Si or Ge), this method was 0.13 eV off on average, or 12% of the gap (28% at worst), where guessing mid-gap is 26% off. Any that it didn't find in the gap (2) count as at its edge. That missed our pass mark, since it lacked over a fifth of the levels. It gave no value for 1 more. For impurities of all sorts it missed our pass mark in Ge, since it lacked over a fifth of the levels and it often mistook the change from one guest to another: 30 levels were 24% of the gap off on average, and mostly too high. The tests of the method as it's run here weren't blind: the calculation, and our rules for which values count, were refined after results on those cases had been seen, though nothing was fitted to them."}, "values": {"host_band_gap_eV": 0.47, "stable_charges": [2, 1, 0], "further_charges_may_be_stable": true, "transition_levels": [{"charges": "+2/+1", "above_valence_band_eV": 0.17, "below_conduction_band_eV": 0.31}, {"charges": "+1/0", "above_valence_band_eV": null, "below_conduction_band_eV": null}], "capture_of_a_carrier": {"charge_before": 2, "captures": "electron", "zero_phonon_line_eV": 0.31, "relaxation_energy_eV": 0.09, "mean_phonon_energy_meV": null, "huang_rhys_factor": null, "classical_barrier_to_nonradiative_capture_eV": null, "emission_peak_if_radiative_eV": 0.22, "emission_width_at_300_K_eV": 0.16}}}, "DD-RSH-CAM": {"method": {"name": "DD-RSH-CAM supercell at one k-point, with the atoms relaxed from where r²SCAN+rVV10 left them after a search in PBEsol, and corrected for its size, with r²SCAN+rVV10's changes of energy in a larger supercell of 95 atoms at four k-points", "program": "Our DFT code, after the semilocal runs in VASP 6.6.1, with our own scripts for the search, the relaxations and the size correction", "known_error": "As it's run here, against 9 measured levels of interstitials (all in Si or Ge), this method was 0.23 eV off on average, or 20% of the gap (54% at worst), and mostly too high, where guessing mid-gap is 26% off. Any that it didn't find in the gap (2) count as at its edge. That missed our pass mark, since it lacked over a fifth of the levels. It gave no value for 1 more. For impurities of all sorts it missed our pass mark in Ge, since it lacked over a fifth of the levels and it often mistook the change from one guest to another: 30 levels were 23% of the gap off on average, and mostly too high. The tests of the method as it's run here weren't blind: the calculation, and our rules for which values count, were refined after results on those cases had been seen, though nothing was fitted to them."}, "values": {"host_band_gap_eV": 0.28, "stable_charges": [2, 1, 0], "further_charges_may_be_stable": true, "transition_levels": [{"charges": "+2/+1", "above_valence_band_eV": 0.14, "below_conduction_band_eV": 0.14}, {"charges": "+1/0", "above_valence_band_eV": null, "below_conduction_band_eV": null}]}}}, "formation_energy_from_the_elements_in_mid_gap": {"about": "The guest comes from its element at 0 K, and any atom that it replaces returns to its own, so no compound limits their chemical potentials. The Fermi level is in the middle of HSE06's gap, and each method has its own lowest charge there. The elements have r²SCAN's structures and magnetic orders in each method, but for weak moments and moves worth under 0.05 eV, and any change that r²SCAN found in a larger supercell is added in each. Unless it's noted otherwise, the r²SCAN and rev-vdW-DF2 values are VASP's, shifted by our DFT code's difference from it on single points in r²SCAN. The HSE06 value comes from the same code and supercells as its levels, with no dispersion forces. The rev-vdW-DF2 value comes from single points in VASP on r²SCAN's structures and spins, at each charge within 0.5 eV of the lowest in r²SCAN. HSE06's and rev-vdW-DF2's formation energies haven't been checked against measurements.", "r²SCAN+rVV10": {"program": "VASP, shifted towards our DFT code", "charge": 1, "energy_eV": 0.59}, "HSE06": {"no_value": "It isn't settled in this method."}, "rev-vdW-DF2": {"program": "VASP, shifted towards our DFT code", "charge": 1, "energy_eV": 1.16}, "agreement": {"on_the_sign": "they agree", "spread_eV": 0.57, "spread_as_percent_of_the_mean_size": 65}}, "explaining_quantities": {"about": "These are for the first supercell, and the charges that came out stable, except those whose energy is only an estimate. Each functional relaxes from the last one's structure, and stops once it's predicted to gain under 8 meV more (16 in r²SCAN, after its first step), so distances may be a few hundredths of an Å off its own minimum, or still the last one's. One k-point can split bonds that should be equal, by as much as 6% for a soft centre in a narrow gap, and so a splitting of that size doesn't show a real distortion. A guest's move off its site may be false too. Orbitals are Kohn–Sham ones at the supercell's one k-point, which misses the band edges, and count from that functional's own valence-band top with no correction for the cell's charge, so they aren't transition levels. The nearest atoms needn't all be bonded.", "host_band_edges_on_r²SCAN+rVV10's_structure_with_the_mean_potentials_aligned": {"r²SCAN+rVV10": {"valence_band_top_eV": 0.0, "conduction_band_bottom_eV": 0.26}, "HSE06": {"valence_band_top_eV": -0.16, "conduction_band_bottom_eV": 0.27}}, "host_static_permittivity_in_r²SCAN_principal_values": [32.1, 232.4, 232.4], "r²SCAN+rVV10": {"moments_and_shares": "within VASP's atomic spheres", "by_charge": {"+1": {"nearest_atoms_Å": {"Te": [2.86, 2.87, 2.87, 2.88, 2.9, 2.9], "Sb": [3.29, 3.3]}, "largest_move_of_a_host_atom_Å": 0.12, "the_cell's_moment_μB": 5, "moment_on_the_guest_μB": 3.59, "highest_filled_orbital": {"eV": -0.12, "percent_on_the_guest": 37}, "lowest_empty_orbital": {"eV": 0.33, "percent_on_the_guest": 1}}}}, "HSE06": {"moments_and_shares": "Hirshfeld's and Voronoi's, in our DFT code", "by_charge": {"+2": {"nearest_atoms_Å": {"Te": [2.83, 2.83, 2.88, 2.9, 2.9, 2.9], "Sb": [3.32, 3.35]}, "largest_move_of_a_host_atom_Å": 0.16, "the_cell's_moment_μB": 4, "moment_on_the_guest_μB": 3.83, "highest_filled_orbital": {"eV": -0.27, "percent_on_the_guest": 2}, "lowest_empty_orbital": {"eV": 0.34, "percent_on_the_guest": 27}}, "+1": {"nearest_atoms_Å": {"Te": [2.88, 2.88, 2.9, 2.9, 2.92, 2.92], "Sb": [3.3, 3.3]}, "largest_move_of_a_host_atom_Å": 0.11, "the_cell's_moment_μB": 5, "moment_on_the_guest_μB": 4.13, "highest_filled_orbital": {"eV": -0.15, "percent_on_the_guest": 18}, "lowest_empty_orbital": {"eV": 0.59, "percent_on_the_guest": 2}}}}, "DD-RSH-CAM": {"moments_and_shares": "Hirshfeld's and Voronoi's, in our DFT code", "by_charge": {"+2": {"nearest_atoms_Å": {"Te": [2.85, 2.85, 2.93, 2.93, 2.93, 2.94], "Sb": [3.35, 3.36]}, "largest_move_of_a_host_atom_Å": 0.19, "the_cell's_moment_μB": 4, "moment_on_the_guest_μB": 3.86, "highest_filled_orbital": {"eV": -0.3, "percent_on_the_guest": 1}, "lowest_empty_orbital": {"eV": 0.41, "percent_on_the_guest": 22}}, "+1": {"nearest_atoms_Å": {"Te": [2.89, 2.9, 2.91, 2.91, 2.93, 2.93], "Sb": [3.29, 3.3]}, "largest_move_of_a_host_atom_Å": 0.12, "the_cell's_moment_μB": 5, "moment_on_the_guest_μB": 4.26, "highest_filled_orbital": {"eV": -0.25, "percent_on_the_guest": 7}, "lowest_empty_orbital": {"eV": 0.42, "percent_on_the_guest": 2}}}}}, "structure": {"host": {"relaxed_in": "r²SCAN+rVV10", "relaxed_by": "our DFT code", "cell": {"a": 4.286, "c": 30.922}, "sites": [["Sb", "6c", 0, 0, 0.3973], ["Te", "3a", 0, 0, 0], ["Te", "6c", 0, 0, 0.2145]], "starting_structure": "a measured one from the Crystallography Open Database"}, "defect_in_r²SCAN+rVV10": {"supercell_vectors_Å": [[10.716, -3.712, 0.0], [-4.286, 2.475, -10.307], [0.0, 14.849, 0.0]], "the_16_nearest_atoms_from_the_guest_by_charge_Å": {"+1": [["Te", 2.11, -1.22, -1.5], ["Te", -2.11, 1.23, 1.51], ["Te", -2.14, -1.22, -1.48], ["Te", 2.13, 1.23, 1.49], ["Te", 0.01, -2.47, 1.51], ["Te", -0.01, 2.48, -1.5], ["Sb", 0.01, 0.0, -3.29], ["Sb", -0.01, 0.01, 3.3], ["Te", 4.27, 2.51, -1.47], ["Te", -4.27, -2.51, 1.48], ["Te", -0.02, -4.97, -1.48], ["Te", 0.02, 4.98, 1.48], ["Te", 4.32, -2.5, 1.48], ["Te", -4.33, 2.51, -1.47], ["Sb", 2.18, -3.72, 3.2], ["Sb", -2.18, 3.73, -3.19]]}}}, "notes": {"on all the methods": ["Charges from +4 to −2 were calculated, in a supercell of 50 atoms whose images lie 11.3 Å apart. There, at one mean-value k-point, away from Γ, VASP relaxed 88 defect structures with PBEsol, and then, with r²SCAN+rVV10, the best at each charge that the defect held. A relaxation stops, often at its first step in the second functional, once it is predicted to gain under 4 meV more in the first or 8 meV in the second (16 after its first step), and that gain is counted. One that runs out of steps may have up to 50 meV left. The size correction (after Kumagai and Oba) uses a static permittivity of 32 to over 200 by axis. Across a direct gap of only 0.29 eV that permittivity may be too large, and so the correction too small. It may also be unconverged. Of the structures in PBEsol, 36 began from random places, at charges of +3, +2 and +1, and one of these came to no usable end. Where PBEsol left other forms near the best there, the lowest few were relaxed in r²SCAN+rVV10 too. Last, five in PBEsol began from the best structure of a nearby charge. That stage found no clearly lower state that is counted.", "Only its likeliest places and some random ones were calculated, so a lower one may have been missed.", "A guest that takes a host atom's site, and leaves that atom between the others, can count as this defect too, but the search often misses such forms. The values aren't compared with those of the two as separate defects, which may cost less.", "Only the nearest neighbours are listed, so longer bonds may be left out.", "Every value leaves out spin–orbit coupling, which in r²SCAN+rVV10 narrows the host's gap by 0.16 eV (59%).", "The host was relaxed with its symmetry kept. On a coarser k-mesh that both codes took, VASP's gap with the supercell's PAW files differs from our DFT code's in HSE06 by −0.080 eV (−18.4%), and in DD-RSH-CAM by −0.078 eV (−27.9%). The conduction-band bottom is set by our DFT code's gap, so depths below it from VASP's cells would change by as much against VASP's own.", "DD-RSH-CAM's share of exact exchange comes from the electronic permittivity in r²SCAN, and wasn't made self-consistent. Fitted to the screening in the random-phase approximation on r²SCAN's bands, its inverse range is 1.18 Å⁻¹.", "Spin–orbit coupling closes the host's gap in r²SCAN, or nearly does, and may invert its bands, so that gap's change may understate how far the edges move.", "The search can still miss a lower structure. In 91 settled defects of a random sample, twelve further random starting structures at each charge that they held lowered the least energy at some Fermi level by over 0.1 eV in 11, in r²SCAN's first supercell. The median of those falls was 0.4 eV (17% of the gap), and the largest 1.9 eV. Counting unstable charges too, 27 of 424 states fell by over 0.1 eV. This record's values include no such further random structures.", "To scale any error here, 0.1 eV is 23% of this crystal's gap in HSE06. The tests and other runs of ours that the methods' notes cite mostly used earlier builds of the programs."], "on r²SCAN+rVV10": ["Aligned by the mean electrostatic potential, HSE06's valence-band top lies 0.16 eV below r²SCAN+rVV10's, and its conduction-band bottom 0.02 eV above r²SCAN+rVV10's, whose gap is 0.26 eV with the supercell's settings. Unless it is said below, a deep level stays put while those edges move, so its depth changes by that edge's shift.", "With r²SCAN+rVV10, VASP also relaxed the states that are stable or nearly so in a larger supercell, of 95 atoms whose images lie 14.9 Å apart, and corrected them likewise. That changed their energies by 0.00 eV at +3, +0.03 eV at +2 and +0.10 eV at +1. In that cell they and the perfect crystal were last relaxed with four k-points in place of one, which by itself changed their energies by up to 0.03 eV, except that a state with a trapped or a widely spread carrier kept one, and takes that change from a state without it. The results include those changes, while the structures are the first cell's. Any other charge takes the change of the nearest one that was repeated. Counting from the valence-band top, the first cell alone gave (+1/0) not settled. A still larger cell might move the formation energy by up to as much again, either way.", "The level (+1/0) isn't given: a further electron may well be held like the one before it, but this method can't show how deeply. It isn't known whether the defect can turn negative.", "At a charge of +1, with five unpaired electrons and 86% of the atoms' spin on one Cr, it has 6 Te at 2.86 to 2.90 Å and 2 Sb at 3.30 Å.", "From its element at 0 K, whatever else that would form, it costs 0.82 eV less.", "Where Cr has a partly filled d or f shell, its levels are less sure, since r²SCAN misplaces such a shell. At a charge of +4 a state with four unpaired electrons lay lowest in PBEsol, but had some of its charge in a band. So the one that was kept, with two unpaired electrons, may be an excited state, and that charge more stable than it seems. At a charge of 0 a state with four unpaired electrons lay lowest in PBEsol, but had some of its charge in a band. So the one that was kept, with two unpaired electrons, may be an excited state, and that charge more stable than it seems.", "These further numbers aren't settled. By r²SCAN+rVV10's own states, at +4, +3, +2, +1, 0, −1 and −2, (+1/0) lies 0.83 eV inside the conduction band. A carrier in a wide orbital is counted from its band edge there, and moves with it from r²SCAN to HSE06. The energy of so spread an electron depends on the cell. At its one k-point, the perfect crystal's lowest empty level lies 0.10 eV above the conduction-band bottom. The energy of so spread a hole depends on the cell. At its one k-point, the perfect crystal's highest filled level lies 0.30 eV below the valence-band top.", "These numbers aren't settled, and are only for information. With the Fermi level at the valence-band top, the formation energy came out at 1.62 eV or less at a charge of 0. A bound isn't a run's energy, but that of the next charge with a weakly bound carrier added.", "No formation energy is given at a charge of −2, where the spin that lay lowest in PBEsol had some of its charge in a band, so that the one that was kept may be an excited state.", "At a charge of +4, +3 and +2, where it isn't stable, the last carriers may be the band's own, which only so small a cell holds near the defect.", "The chemical potentials rest on energies at 0 K in r²SCAN+rVV10, by our DFT code, of the elements, the host and any competing phases, each relaxed within its symmetry and searched for lower magnetic states in small cells. Those phases were picked from lists of known and predicted crystals by earlier calculations and learned potentials' estimates, so one may have been missed. Unmeasured cells that seem to be only the host with a little of the guest weren't counted."], "on HSE06": ["Our DFT code then relaxed the perfect cell and nine of the defect's structures in HSE06, on the same lattice but without dispersion forces. The perfect cell's atoms moved by up to 0.04 Å, which gained 0.04 eV, and the defect's structures were given the same moves beforehand. The valence-band top and the gap of 0.47 eV are HSE06's by our DFT code for the crystal's own cell, whose atoms were relaxed likewise, but on a k-mesh and with its symmetry kept. That widened the gap by 0.04 eV.", "At each structure's end our DFT code searched for a lower electronic state, with the net spin free. The atoms were held in that search, so it can miss a state that is lower only once they have moved. At a charge of +4 it found a state 0.08 eV lower, with a net moment of 4.0 μB, which isn't counted, since a carrier is in a band or a wide orbital there, which gains too much by exchange with itself in so small a cell. At a charge of −2 it found a state 1.38 eV lower, with a net moment of 2.0 μB, which isn't counted, since a carrier is in a band or a wide orbital there, which gains too much by exchange with itself in so small a cell.", "With r²SCAN+rVV10, VASP also relaxed the states that are stable or nearly so in a larger supercell, of 95 atoms whose images lie 14.9 Å apart, and corrected them likewise. That changed their energies by 0.00 eV at +3, +0.03 eV at +2 and +0.10 eV at +1. In that cell they and the perfect crystal were last relaxed with four k-points in place of one, which by itself changed their energies by up to 0.03 eV, except that a state with a trapped or a widely spread carrier kept one, and takes that change from a state without it. HSE06 wasn't run in that cell, and its energies at those charges are given the same changes. Any other charge takes the change of the nearest one that was repeated.", "As the Fermi level rises through the gap, the defect's charge goes from +2 to +1, then 0. (+2/+1) lies 0.17 eV above the valence-band top and 0.31 eV below the conduction-band bottom. (+1/0) isn't settled: at a charge of 0, a further electron may well be held like the one before it, but this method can't show by how much. It isn't known whether the defect can turn negative.", "Counting from the valence-band top, the study from r²SCAN+rVV10's energies, in HSE06's gap of 0.43 eV on r²SCAN's structure, has (+1/0) not settled.", "At a charge of +2, with four unpaired electrons and 90% of the atoms' spin on one Cr, it has 6 Te at 2.83 to 2.90 Å and 2 Sb at 3.32 to 3.35 Å. At a charge of +1, with five unpaired electrons and 83% of the atoms' spin on one Cr, it has 6 Te at 2.88 to 2.92 Å and 2 Sb at 3.30 Å.", "In HSE06 some of the charge is in a band at a charge of +3 and 0, so those are left out.", "The defect's own relaxation in HSE06 gained 0.02 eV at +4, 0.02 eV at +2, 0.01 eV at +1 and 0.07 eV at −2.", "At a charge of +2 the defect can capture an electron from the conduction-band bottom, which frees 0.31 eV. The atoms then move, by 2.5 amu^½ Å in mass-weighted distance, and give 0.09 eV to phonons, so the emission peaks at 0.22 eV. They relax too little within the cell for the phonons' energy to be told from noise, but by a classical estimate the band is 0.16 eV wide at half its height at 300 K. As it came, that energy is 12 meV, for a Huang–Rhys factor of 7.1, which is only for information. The two states' parabolas cross 0.14 eV up, which is the classical barrier to capture without light. Any error in HSE06's gap passes into these energies. This isn't the light of a transition within Cr's own d or f shells, which wasn't calculated. With so little relaxation the barrier can't be told from noise either. This hybrid's light, as it's calculated here, wasn't checked against measurement. This capture's relaxation rests on one k-point in the first supercell, and has no usable check on more. ", "Where Cr has a partly filled d or f shell, its levels are less sure, since its starting structures and spins come from semilocal functionals, and a hybrid too can misplace such a shell. That near the valence-band top, and at so high a charge, (+2/+1) may not lie in the gap at all, given the error of the correction for the cell's size.", "These further numbers aren't settled. A state at a charge of 0 isn't counted, since some of the charge is in a band. If it is counted, then by HSE06's own states, at +4, +3, +2, +1, 0 and −2, (+1/0) lies 0.05 eV inside the conduction band. The energy of so spread an electron depends on the cell. At its one k-point, the perfect crystal's lowest empty level lies 0.14 eV above the conduction-band bottom, and the electron gains up to 0.08 eV by exchange with itself."], "on DD-RSH-CAM": ["Our DFT code then relaxed the perfect cell and nine of the defect's structures in DD-RSH-CAM, on the same lattice but without dispersion forces. The perfect cell's atoms moved by up to 0.01 Å, which gained 0.00 eV, and the defect's structures were given the same moves beforehand. The valence-band top and the gap of 0.28 eV are DD-RSH-CAM's by our DFT code for the crystal's own cell, whose atoms were relaxed likewise, but on a k-mesh and with its symmetry kept. That hardly changed the gap. DD-RSH-CAM's share of exact exchange falls from 100% at short range to 3% at long range, which is the inverse of the crystal's electronic permittivity, and is half way between at 0.4 Å.", "At each structure's end our DFT code searched for a lower electronic state, with the net spin free. The atoms were held in that search, so it can miss a state that is lower only once they have moved. At a charge of −2 it found a state 2.68 eV lower, with a net moment of 4.0 μB, which isn't counted, since a carrier is in a band or a wide orbital there, which gains too much by exchange with itself in so small a cell.", "With r²SCAN+rVV10, VASP also relaxed the states that are stable or nearly so in a larger supercell, of 95 atoms whose images lie 14.9 Å apart, and corrected them likewise. That changed their energies by 0.00 eV at +3, +0.03 eV at +2 and +0.10 eV at +1. In that cell they and the perfect crystal were last relaxed with four k-points in place of one, which by itself changed their energies by up to 0.03 eV, except that a state with a trapped or a widely spread carrier kept one, and takes that change from a state without it. DD-RSH-CAM wasn't run in that cell, and its energies at those charges are given the same changes. Any other charge takes the change of the nearest one that was repeated.", "As the Fermi level rises through the gap, the defect's charge goes from +2 to +1, then 0. (+2/+1) lies 0.14 eV above the valence-band top and 0.14 eV below the conduction-band bottom. (+1/0) isn't settled: at a charge of 0, a further electron may well be held like the one before it, but this method can't show by how much. It isn't known whether the defect can turn negative.", "Counting from the valence-band top, the study from r²SCAN+rVV10's energies, in HSE06's gap of 0.4 eV, has (+1/0) not settled.", "At a charge of +2, with four unpaired electrons and 94% of the atoms' spin on one Cr, it has 6 Te at 2.85 to 2.94 Å and 2 Sb at 3.35 Å. At a charge of +1, with five unpaired electrons and 85% of the atoms' spin on one Cr, it has 6 Te at 2.89 to 2.93 Å and 2 Sb at 3.30 Å.", "In DD-RSH-CAM some of the charge is in a band at a charge of +4, +3 and 0, so those are left out.", "The defect's own relaxation in DD-RSH-CAM gained 0.04 eV at +2, 0.03 eV at +1 and 0.25 eV at −2.", "Where Cr has a partly filled d or f shell, its levels are less sure, since its starting structures and spins come from semilocal functionals, and a hybrid too can misplace such a shell. That near the valence-band top, and at so high a charge, (+2/+1) may not lie in the gap at all, given the error of the correction for the cell's size.", "These further numbers aren't settled. A state at a charge of 0 isn't counted, since some of the charge is in a band. If it is counted, then by DD-RSH-CAM's own states, at +4, +3, +2, +1, 0 and −2, (+1/0) lies 0.10 eV inside the conduction band. The energy of so spread an electron depends on the cell. At its one k-point, the perfect crystal's lowest empty level lies 0.15 eV above the conduction-band bottom, and the electron gains up to 0.05 eV by exchange with itself."]}, "run_times": ["HSE06 single point, with a search for lower states, in our DFT code, 2 runs (50 to 51 atoms): 584 to 1,339 s each on 8 vCPUs (AMD EPYC, Intel Xeon).", "HSE06 relaxation, with a search for lower states, in our DFT code, 10 runs (50 to 51 atoms): 292 to 15,947 s each on 8 vCPUs (AMD EPYC, Intel Xeon).", "HSE06 band edges of the host in our DFT code, 2 runs (5 atoms): 10 to 24 s each on 16 vCPUs (AMD EPYC, Intel Xeon).", "HSE06 relaxation of the host's own cell in our DFT code (5 atoms): 22 s on 8 vCPUs (Intel Xeon).", "DD-RSH-CAM single point, with a search for lower states, in our DFT code (50 atoms): 412 s on 8 vCPUs (AMD EPYC).", "DD-RSH-CAM relaxation, with a search for lower states, in our DFT code, 11 runs (50 to 51 atoms): 526 to 17,571 s each on 8 vCPUs (AMD EPYC, Intel Xeon).", "DD-RSH-CAM band edges of the host in our DFT code, 2 runs (5 atoms): 15 to 34 s each on 16 vCPUs (AMD EPYC, Intel Xeon).", "DD-RSH-CAM relaxation of the host's own cell in our DFT code (5 atoms): 43 s on 8 vCPUs (Intel Xeon).", "HSE06 single point of a reference in our DFT code (2 atoms): 29 s on 8 vCPUs (AMD EPYC).", "r²SCAN+rVV10 single point, with a search for lower states, in our DFT code, 2 runs (50 to 51 atoms): 118 to 139 s each on 8 vCPUs (AMD EPYC, Intel Xeon).", "r²SCAN+rVV10 single point of a reference in our DFT code (2 atoms): 6 s on 8 vCPUs (AMD EPYC)."]}